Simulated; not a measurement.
{"formula": "RbHgBrCl2", "space_group": "Cmcm", "property": "Bader charges", "method": {"name": "r²SCAN+rVV10, with Bader's analysis of the density", "program": "our DFT code", "known_error": "In our tests on over 100 crystals, our DFT code's and VASP's mean charges of an element differed by 0.01 e in the median, and by about 0.3 e at most, in perchlorates, where our DFT code's match a calculation with all the electrons."}, "notes": ["A Bader charge is not an oxidation state: in a salt it's usually smaller, and in an alloy it also counts how the atoms share the space.", "Our own script averages the atoms' charges, and gives any maximum of the density on a bond between two like atoms of a non-metal or metalloid to those atoms.", "The values leave out spin–orbit coupling.", "The remaining notes are on the crystal's structure and ground state.", "The gap of a halide in r²SCAN+rVV10 is typically 25 to 35% too narrow, by our tests."], "values": {"mean_charges_e": {"Rb": 0.86, "Hg": 0.87, "Br": -0.58, "Cl": -0.58}, "mean_basin_volumes_Å3": {"Rb": 26.6, "Hg": 22.1, "Br": 36.0, "Cl": 33.2}}, "structure": {"cell": {"a": 4.386, "b": 16.229, "c": 8.757}, "sites": [["Rb", "4c", 0, 0.2923, 0.25], ["Hg", "4a", 0, 0, 0], ["Br", "4c", 0, 0.5044, 0.25], ["Cl", "8f", 0, 0.1482, 0.5027]], "relaxed_in": "r²SCAN+rVV10", "starting_structure": "a calculated one from the Alexandria database"}, "ground_state": {"method": "r²SCAN+rVV10", "program": "our DFT code", "energy_above_hull_meV_per_atom": 33, "magnetic_order": "none"}, "notes_on_the_results": {"notes": ["The basins leave out 3% of the cell, where the density is under 0.001 electrons per bohr³."]}, "run_times": {"this_property": ["Our DFT code, r²SCAN+rVV10 single point with Bader charges (10 atoms, 144 k-points): 42 s on 4 vCPUs (Intel Xeon)."]}}